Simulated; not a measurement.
{"formula": "YNi4As2", "space_group": "P4_2/mnm", "property": "thermal expansion", "method": {"name": "the quasi-harmonic approximation to first order (Grüneisen's relation), by finite displacements in r²SCAN", "program": "The DFT code for the forces and stresses, with our own scripts for the phonons and their sums", "known_error": "In our test of r²SCAN on 24 metals, mostly elements, the mean coefficient near 300 K was typically 10% from the measured one, and nine in ten were within 27%, while along an axis r²SCAN and PBEsol differed by up to 7 × 10⁻⁶/K in seven metals, and by 17 in a layered one."}, "notes": ["The phonons are frozen waves at 2 special wavevectors, in supercells of up to 28 atoms, with the crystal pulled and pushed by up to 0.8%.", "The modes and the stiffness are kept as at 0 K, so above 300 K a real crystal's coefficient usually rises further than these do.", "The full quasi-harmonic approximation, which lets the crystal soften as it swells, is no surer than the first order. Here the full approximation takes each frequency as a straight line in the strain. In our test on seven cubic crystals, a fifth to a third of its rise over the first-order value came from that simplification.", "In our test, a finer set of wavevectors typically moved the Grüneisen parameter of a group of modes by under 0.1, but by up to 0.4, and its mean frequency by up to 6%.", "The listed modes are at the volume of 0 K, and their Grüneisen parameters are for pressure from all sides. A single mode's is less sure than a group's, above all at a low frequency.", "In a metal the axes are much less sure than their mean.", "Left out are defects, melting and other changes of phase, and any anharmonicity beyond the modes' shift with strain.", "A mean coefficient is over the directions, and at one temperature unless a range is named. The bulk moduli are Reuss's bound. Those at 0 and 300 K are the static lattice's at those temperatures' volumes, so they have only the softening that comes from swelling. The modes are grouped by frequency, and their Grüneisen parameters are weighted by heat capacity. Those, the thermal pressures and any compliances are at the volume of 0 K with zero-point motion, and the mean coefficient is the thermal pressure over three times the modulus there."], "values": {"mean_linear_expansion_at_300_K_1e-6_per_K": 12.6, "expansion_by_axis_at_300_K_1e-6_per_K": {"a": 12.1, "b": 12.1, "c": 13.5}, "thermal_pressure_by_axis_at_300_K_MPa_per_K": {"a": 5.7, "b": 5.7, "c": 6.4}, "compliances_at_0_K_per_TPa": {"S11 + S12": 4.52, "S13": -2.12, "S33": 5.88}, "mean_linear_expansion_by_temperature_1e-6_per_K": {"100 K": 7.9, "200 K": 11.6, "300 K": 12.6, "400 K": 13.0, "500 K": 13.2, "700 K": 13.5, "1000 K": 13.7, "1300 K": 14.0}, "mean_linear_expansion_from_300_to_1000_K_1e-6_per_K": 13.3, "fully_quasi_harmonic_expansion_at_300_K_1e-6_per_K": 13.5, "electrons_part_of_expansion_1e-6_per_K": 0.2, "mean_gruneisen_parameter_at_300_K": 2.05, "mean_frequency_by_third_of_the_modes_cm-1": {"lowest": 113, "middle": 166, "highest": 242}, "gruneisen_parameter_by_third_of_the_modes": {"lowest": 1.7, "middle": 2.3, "highest": 2.2}, "part_of_mean_expansion_by_third_of_the_modes_1e-6_per_K": {"lowest": 3.6, "middle": 4.6, "highest": 4.2}, "thermal_pressure_at_300_K_MPa_per_K": 5.8, "zero_point_swelling_percent_of_volume": 0.51, "volume_at_300_K_Å3_per_atom": 14.05, "density_at_300_K_g_per_cm3": 7.99, "static_bulk_modulus_GPa": 158, "bulk_modulus_at_0_K_GPa": 155, "bulk_modulus_at_300_K_GPa": 150, "heat_capacity_at_constant_pressure_at_300_K_J_per_K_mol_atoms": 24.5, "specific_heat_at_300_K_J_per_g_K": 0.362, "electrons_part_of_heat_capacity_J_per_K_mol_atoms": 0.5, "calculated_wavevectors": [{"at": "M", "percent_of_zone": 50.0, "modes_as_cm-1_and_gruneisen_parameter": [[74, 1.2], [74, 1.2], [76, 1.5], [76, 1.5], [88, 2.3], [88, 2.3], [96, 1.7], [96, 1.7], [132, 2.3], [132, 2.3], [134, 2.1], [134, 2.1], [142, 2.0], [142, 2.0], [153, 2.0], [153, 2.0], [155, 2.1], [155, 2.1], [163, 2.4], [163, 2.4], [168, 2.6], [168, 2.6], [170, 2.14], [170, 2.14], [173, 1.9], [173, 1.9], [175, 2.55], [175, 2.55], [210, 2.48], [210, 2.48], [225, 2.07], [225, 2.07], [239, 2.29], [239, 2.29], [244, 2.02], [244, 2.02], [254, 2.29], [254, 2.29], [258, 2.28], [258, 2.28], [259, 2.22], [259, 2.22]]}, {"at": "A", "percent_of_zone": 50.0, "modes_as_cm-1_and_gruneisen_parameter": [[94, 1.0], [94, 1.0], [112, 1.7], [112, 1.7], [117, 1.6], [117, 1.6], [117, 1.6], [117, 1.6], [127, 1.9], [127, 1.9], [134, 2.1], [134, 2.1], [136, 1.4], [136, 1.4], [143, 2.2], [143, 2.2], [150, 2.3], [150, 2.3], [157, 2.1], [157, 2.1], [166, 2.3], [166, 2.3], [169, 2.2], [169, 2.2], [187, 2.56], [187, 2.56], [199, 2.25], [199, 2.25], [204, 2.48], [204, 2.48], [222, 1.86], [222, 1.86], [234, 1.98], [234, 1.98], [248, 2.13], [248, 2.13], [256, 2.42], [256, 2.42], [263, 2.11], [263, 2.11], [277, 2.33], [277, 2.33]]}]}, "structure": {"cell": {"a": 7.217, "c": 3.729}, "sites": [["Y", "2a", 0, 0, 0], ["Ni", "8i", 0.1539, 0.5872, 0], ["As", "4f", 0.2812, 0.2812, 0]], "relaxed_in": "r²SCAN", "starting_structure": "a calculated one from the Materials Project"}, "ground_state": {"method": "r²SCAN", "program": "dft", "energy_above_hull_meV_per_atom": 9, "magnetic_order": "none"}, "notes_on_the_results": {"notes": ["The wavevectors were chosen by the learned potentials PET-OMAD and PET-MAD, which give 11.9 and 13.7 × 10⁻⁶/K for the mean coefficient at 300 K, on structures that the potentials relaxed and DFT didn't. In our tests such a set typically missed a denser one's mean coefficient by 1%, and one time in ten by 4%, and an axis by three times as much.", "No mode at these wavevectors has a negative Grüneisen parameter.", "In DFT the crystal has no imaginary mode at the wavevectors that were calculated for these numbers, near the volume that zero-point motion gives it. The electrons are smeared by 0.25 eV, which can hide an instability that comes from states near the Fermi level. The crystal is stable throughout the zone in the learned potentials PET-OMAD, PET-MAD and PET-OMat, on structures that the potentials relaxed and DFT didn't.", "A separate calculation of its harmonic spectrum, by frozen waves, found no imaginary mode at its own wavevectors."]}, "run_times": {"this_property": ["The learned potential PET-OMAD, relaxation, and quasi-harmonic phonons in supercells (14-atom unit cell): 2.0 min on 4 vCPUs (AMD EPYC).", "The learned potential PET-MAD, relaxation, and quasi-harmonic phonons in supercells (14-atom unit cell): 2.5 min on 4 vCPUs (AMD EPYC).", "The learned potential PET-OMat, relaxation, and quasi-harmonic phonons in supercells (14-atom unit cell): 1.9 min on 4 vCPUs (AMD EPYC).", "r²SCAN single point, 16 runs (14 atoms, 192 k-points): 20 to 42 s each on 4 vCPUs, summing to 6.8 min.", "r²SCAN single point, 28 runs (28 atoms): from 35 s (81 k-points) to 50 s (80 k-points) on 16 vCPUs, summing to 20 min.", "Together these used 6.2 vCPU-hours."]}}